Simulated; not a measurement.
{"formula": "HfNbCAs", "space_group": "P-6m2", "property": "plasma frequency and Fermi velocity", "method": {"name": "r²SCAN", "program": "The DFT code and BoltzTraP2 26.3.1", "known_error": "In our tests on 28 metals, its plasma frequencies missed the measured ones by 13% in the median and were mostly too high, most of all in the magnets Fe and FeSn, at 1.7 and 2.6 times the measured."}, "notes": ["BoltzTraP2 interpolated the bands from 375 irreducible k-points. The sums over the Fermi surface are at 300 K, without spin–orbit coupling. The plasma frequency is Drude's, unscreened. All electrons are taken to have one mean free path λ, which isn't calculated. Correlations that make electrons heavier are left out."], "values": {"plasma_frequency_eV": 2.2, "rms_fermi_velocity_1e5_m_per_s": 3.71, "resistivity_times_mean_free_path_1e-16_ohm_m2": 45.5, "lowest_plasma_frequency_eV": 2.05, "highest_plasma_frequency_eV": 2.27, "resistivity_times_mean_free_path_along_best_axis_1e-16_ohm_m2": 42.0, "resistivity_times_mean_free_path_along_worst_axis_1e-16_ohm_m2": 54.7}, "structure": {"cell": {"a": 3.378, "c": 12.129}, "sites": [["Hf", "2g", 0, 0, 0.3453], ["Nb", "2h", "1/3", "2/3", 0.1489], ["C", "2i", "2/3", "1/3", 0.2465], ["As", "1a", 0, 0, 0], ["As", "1d", "1/3", "2/3", 0.5]], "relaxed_in": "r²SCAN", "starting_structure": "a calculated one from the Open Quantum Materials Database"}, "ground_state": {"method": "r²SCAN", "program": "dft", "energy_above_hull_meV_per_atom": 12, "magnetic_order": "none"}, "notes_on_the_results": {"notes": ["The plasma frequency is 2.27 eV in the ab plane and 2.05 along c, with a root mean square of 2.20. On their own k-mesh, these sums have 0.20 states per eV and atom at the Fermi level.", "The resistivity times λ is 42.0 × 10⁻¹⁶ Ω m² in the ab plane and 54.7 along c, with a harmonic mean of 45.5.", "The remaining notes are on the crystal's structure and ground state.", "The crystal lies 12 meV per atom above another structure of this formula, one from OQMD in space group P-3m1."]}, "run_times": {"this_property": ["r²SCAN single point with band energies, 2 runs (8 atoms, 576 k-points): 36 s (bands at 72 k-points) and 51 s (bands at 160 k-points) on 4 vCPUs (Intel Xeon).", "r²SCAN single point with band energies, 3 runs (8 atoms, 576 k-points): from 14 s to 35 s (both of those: bands at 320 k-points) on 16 vCPUs, summing to 71 s.", "BoltzTraP2, band interpolation and Boltzmann transport, 3 runs (8 atoms): from 5 s (8 bands, 72 irreducible k-points) to 6 s (9 bands, 375 irreducible k-points) on 4 vCPUs (AMD EPYC), summing to 16 s.", "Together these used 26 vCPU-minutes."]}}